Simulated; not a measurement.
{"formula": "PbGa2O4", "space_group": "Ama2", "property": "quasiparticle band gap", "method": {"name": "G₀W₀ from r²SCAN, without phonons or spin–orbit coupling, but for the values that name the coupling", "program": "dft", "known_error": "In our tests on nine simple compounds of Tl, Pb or Bi, G₀W₀ from r²SCAN was 0.3 eV too wide on average with spin–orbit coupling."}, "notes": ["For the gap with spin–orbit coupling, each band edge is moved as the coupling moves it in r²SCAN.", "Excitons absorb light below this gap: by some tens of meV in a covalent semiconductor, by up to several tenths of an eV in an oxide, and by 1 to 4 eV where molecular ions or separate groups, such as NO₂⁻ or VO₄³⁻, hold them.", "The DFT code gives the quasiparticle levels, and our own scripts extrapolate them in plane waves and k-points and interpolate them onto a denser mesh of k-points.", "Coordinates of k are in the reciprocal axes of the conventional cell."], "caution": "Some of these results are doubtful; see the notes after them.", "values": {"band_gap_eV": 5.6, "gap_type": "direct, or nearly so", "valence_top_at": "zone-boundary point k = (0, 0.5, 0.5)", "conduction_bottom_at": "zone-boundary point k = (0, 0.5, 0.5)", "least_direct_gap_eV": 5.6, "numerical_error_eV": 0.08, "quasiparticle_weight_at_valence_top": 0.78, "quasiparticle_weight_at_conduction_bottom": 0.83, "gap_between_the_same_states_in_r²SCAN_eV": 4.01, "gap_between_the_same_states_with_bare_exchange_eV": 11.6, "band_gap_with_spin_orbit_eV": 5.4, "gap_type_with_spin_orbit": "indirect, but nearly direct", "conduction_bottom_with_spin_orbit_at": "near k = (0, 0.83, 0)", "least_direct_gap_with_spin_orbit_eV": 5.43}, "structure": {"cell": {"a": 8.587, "b": 9.433, "c": 5.236}, "sites": [["Pb", "4b", 0.25, 0.028, 0], ["Ga", "8c", 0.0524, 0.1726, 0.4635], ["O", "4a", 0, 0, 0.3268], ["O", "4b", 0.25, 0.1898, 0.3223], ["O", "8c", 0.0608, 0.1839, 0.8125]], "relaxed_in": "r²SCAN", "starting_structure": "a measured one from the Crystallography Open Database"}, "ground_state": {"method": "r²SCAN", "program": "dft", "energy_above_hull_meV_per_atom": 1, "band_gap_eV": 4.0, "band_gap_with_spin_orbit_eV": 3.79, "magnetic_order": "none"}, "notes_on_the_results": {"notes": ["Other k-points, in another valley or along a flat band, lie so near an edge in energy that whether the gap is direct is too close to tell. Taken at face value, the valence band is 0.02 eV lower at the zone-boundary point k = (0.5, 0.5, 0.5) than at the zone-boundary point k = (0, 0.5, 0.5).", "On 32 k-points, with the screening and the empty bands cut off at 100 eV, G₀W₀'s gap is an unconverged 5.20 eV. Extrapolating the mesh, from 16 and 32 points, changes that by 0.00 eV. Extrapolating the basis, by runs with harder PAW files and cutoffs of up to 260 eV on a coarser mesh, and by a remainder that is fitted to higher cutoffs in small cells, changes it by +0.40 eV. The numerical error is about ±0.08 eV, mostly from the basis."]}, "run_times": {"this_property": ["G₀W₀@r²SCAN quasiparticle energies with their ground state, 4 runs (14 atoms): from 14 s (4 k-points, 546 bands, 100 eV screening cutoff) to 64 s (16 k-points, 546 bands, 100 eV screening cutoff) on 4 vCPUs, summing to 2.7 min.", "G₀W₀@r²SCAN quasiparticle energies with their ground state, 2 runs (14 atoms): 31 s (32 k-points, 546 bands, 100 eV screening cutoff) and 34 s (4 k-points, 2,107 bands, 260 eV screening cutoff) on 16 vCPUs (AMD EPYC).", "r²SCAN+SOC single point with band energies (14 atoms, 48 k-points, with a search for the band edges over many further k-points): 24 s on 16 vCPUs (AMD EPYC).", "r²SCAN single point with band energies (14 atoms, 48 k-points, bands at 2 k-points): 13 s on 4 vCPUs (Intel Xeon Platinum 8124M).", "Together these used 35 vCPU-minutes."]}}